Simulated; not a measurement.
{"formula": "FeCoAl12", "space_group": "Amm2", "property": "Mössbauer parameters", "of": {"nucleus": "57Fe"}, "method": {"name": "r²SCAN", "program": "dft", "known_error": "In our tests its isomer shifts missed 37 measured ones by 0.07 mm/s on average, and its splittings were typically a quarter off, but far more in FeSi, FeP and FeSe and where d orbitals are nearly degenerate."}, "notes": ["The parameters are for atoms at rest. Velocities are for the γ ray of 14.41 keV. The splitting has the sign of eQVzz, for the excited level's tabulated quadrupole moment Q of +160 mb (Stone, IAEA, INDC(NDS)-0833, 2021).", "The isomer shift is against α-iron, at room temperature, from the density at the nucleus by a straight line that is fitted to the measured shifts of 37 sites.", "The remaining notes are on the crystal's structure and ground state.", "r²SCAN puts the magnetic metals Cr, Fe and Co too low in energy beside many of their compounds, so one that has been made can seem unstable, most of all where that element is among its competing phases."], "values": {"sites": {"Fe": {"isomer_shift_mm_per_s": 0.16, "quadrupole_splitting_mm_per_s": 0.4, "Vzz_1e21_V_per_m2": 2.31, "asymmetry": 0.43, "Vzz_axis": "along b"}}}, "structure": {"cell": {"a": 8.677, "b": 7.371, "c": 6.412}, "sites": [["Fe", "2a", 0, 0, 0], ["Co", "2b", 0.5, 0, 0.0762], ["Al", "4c", 0.1515, 0, 0.6866], ["Al", "4c", 0.3481, 0, 0.392], ["Al", "4d", 0, 0.1808, 0.3318], ["Al", "4e", 0.5, 0.1816, 0.745], ["Al", "8f", 0.2499, 0.1779, 0.0378]], "relaxed_in": "r²SCAN", "starting_structure": "a guess, made by putting other elements into another crystal's structure, and relaxing or resizing it with learned potentials"}, "ground_state": {"method": "r²SCAN", "program": "dft", "energy_above_hull_meV_per_atom": 31, "magnetic_order": "none"}, "notes_on_the_results": {"notes": ["By Löwdin's projections, Fe's d orbitals hold 7.22 electrons, and dxy + dx²−y² − (dxz + dyz)/2 − dz² is +0.05, with z along the axis of Vzz. These counts move charge from anions to cations, so they compare only between sites with like neighbours, and to about 0.03 electron. A positive imbalance makes Vzz more positive, but uneven p orbitals, which aren't counted, often outweigh it."]}, "run_times": {"this_property": ["r²SCAN single point with electric field gradients, 2 runs (14 atoms): 8 s (500 k-points) and 15 s (980 k-points) on 16 vCPUs (AMD EPYC).", "r²SCAN single point (14 atoms, 500 k-points): 8 s on 16 vCPUs (AMD EPYC).", "Together these used 8.3 vCPU-minutes."]}}